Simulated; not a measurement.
{"formula": "SrF2", "space_group": "P6_3/mmc", "property": "band gap", "method": {"name": "HSE06, without phonons or spin–orbit coupling, but for the values that name the coupling", "program": "dft"}, "notes": ["The remaining notes are on the crystal's structure and ground state.", "A real form can lie above another if it is made at high pressure or temperature. DFT can also misrank two forms, as r²SCAN puts rutile above anatase, and hcp Co above bcc."], "structure": {"cell": {"a": 4.125, "c": 5.694}, "sites": [["Sr", "2c", "1/3", "2/3", 0.25], ["F", "2a", 0, 0, 0], ["F", "2d", "1/3", "2/3", 0.75]], "relaxed_in": "r²SCAN", "starting_structure": "a calculated one from the Materials Project"}, "values": {"band_gap_eV": 8.29, "gap_type": "direct", "valence_top_at": "Γ", "conduction_bottom_at": "Γ", "least_direct_gap_eV": 8.29, "band_gap_with_spin_orbit_eV": 8.29}, "ground_state": {"method": "r²SCAN", "program": "dft", "energy_above_hull_meV_per_atom": 139, "band_gap_eV": 7.03, "magnetic_order": "none"}, "notes_on_the_results": {"notes": ["Spin–orbit coupling doesn't change the gap in r²SCAN on this structure, and so is taken not to change HSE06's.", "The remaining notes are on the crystal's structure and ground state.", "The crystal lies 139 meV per atom above another structure of this formula, a measured one (COD 9009043) in space group Fm-3m."], "on_the_method": {"known_error": "In our tests on 19 halides to which it gave over 6 eV, HSE06 was 2 eV narrower than the measured gap on average."}}, "run_times": {"this_property": ["HSE06 single point with band energies (6 atoms, 100 k-points, bands at 3 k-points): 9 s on 16 vCPUs (AMD EPYC).", "r²SCAN+SOC single point with band energies (6 atoms, 144 k-points, with a search for the band edges over many further k-points): 6 s on 16 vCPUs (AMD EPYC).", "Together these used 4.0 vCPU-minutes.", "Of these, the runs added for a study of the band edges with spin–orbit coupling (methods run: r²SCAN+SOC) used 96 vCPU-seconds.", "A calculation may also rest on runs that weren't added for it."]}}